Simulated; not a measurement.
{"conductor": "WC (WC type)", "boundary": "(30-32) twin boundary", "disorientation_deg": 61, "series": ["The resistance of grain boundaries in WC (WC type): twins by 180° on planes through [1-210]", "The resistance of grain boundaries in WC (WC type): twins by 180° about the boundary's normal", "The resistance of the (30-32) twin boundary in WC type conductors"], "method": "Landauer transmission at zero bias between two semi-infinite perfect crystals, from plane-wave PAW DFT in our DFT code, in r²SCAN, PBEsol, LAK (the meta-GGA of Lebeda, Aschebrock and Kümmel) and PBEsol+SOC (with spin–orbit coupling), all on one structure. The junction's potential comes from a slab of 190 atoms, with about 25 Å or more of each crystal, k-points that span 57 Å or more, Fermi–Dirac occupations at 300 K and no search for lower electronic states. Each crystal's potential comes from a bulk run of its own. The plane waves fade out smoothly around 390 eV in r²SCAN, 390 eV in PBEsol, 570 eV in LAK and 390 eV in PBEsol+SOC. The conductance per area, G, is averaged over the electrons' energies at 300 K, with the atoms at rest, and is summed over 581 inequivalent k-points in r²SCAN, which the program refined. With G₁ and G₂ the perfect crystals' ballistic conductances, the specific resistance is 1/G − (1/G₁ + 1/G₂)/2, a formula that takes the arriving electrons' directions to be randomised. 1 fΩ m² is 10⁻¹⁵ Ω m². In r²SCAN, PBEsol, LAK and PBEsol+SOC we left out the program's second self-consistent run, at 300 K and on refined k-points.", "structure_found_by": "The clean boundary is flat, ordered and at 0 K. 1,570 trials on interatomic potentials, ranked by the learned potential PET-MAD, proposed its forms, at the crystal's own composition. r²SCAN relaxed the best in a periodic bicrystal, whose boundaries are about 12 Å apart, and this is the lowest that ended soundly, or the simplest that ties with it. It was then set between two perfect crystals at r²SCAN's lattice, which were held at the offset of that bicrystal's grains, and r²SCAN relaxed the 18 Å between them again, in a slab with about 7 Å or more of each.", "tests": "On 15 ordered grain boundaries in 11 conductors, 25 Å of each crystal in the slab changed the resistance by at most 0.5%. Relaxing a region about 10 Å thicker around each of those boundaries changed its resistance by at most 2%. As a second code, SIESTA with TBtrans repeated 200 of our smaller ordered boundaries in PBEsol, on the same structures and by the same formula. Of those, 95 had a guest, and 183 were drawn at random. It gave no result on 2 more. Our DFT code's whole resistance differed from SIESTA's by a median 1.3%, and by at most 20%.", "lab_check": "We found no usable measurement of the resistance of a boundary or fault in such a compound. On elemental metals' clean boundaries this method missed its lab check, as in earlier studies, since real polycrystals resisted up to several times as much.", "results": {"r²SCAN": {"specific_resistance_fOhm_m2": 9.24, "conductance_per_fOhm_m2": 0.07757, "perfect_crystal's_ballistic_conductance_per_fOhm_m2": 0.274, "percent_of_channels_reflected": 71.7, "program's_estimate_of_the_k_sum's_error_in_the_conductance_percent": 0.9}, "PBEsol": {"specific_resistance_fOhm_m2": 8.17, "conductance_per_fOhm_m2": 0.08749, "perfect_crystal's_ballistic_conductance_per_fOhm_m2": 0.307, "percent_of_channels_reflected": 71.5, "program's_estimate_of_the_k_sum's_error_in_the_conductance_percent": 0.8}, "LAK": {"specific_resistance_fOhm_m2": 10.9, "conductance_per_fOhm_m2": 0.06366, "perfect_crystal's_ballistic_conductance_per_fOhm_m2": 0.209, "percent_of_channels_reflected": 69.5, "program's_estimate_of_the_k_sum's_error_in_the_conductance_percent": 0.9}, "PBEsol+SOC": {"specific_resistance_fOhm_m2": 9.11, "conductance_per_fOhm_m2": 0.07874, "perfect_crystal's_ballistic_conductance_per_fOhm_m2": 0.279, "percent_of_channels_reflected": 71.7, "program's_estimate_of_the_k_sum's_error_in_the_conductance_percent": 0.8}}, "range_across_methods_as_percent_of_their_mean": 29.3, "resistivity_that_one_such_boundary_across_a_line_every_10_nm_would_add_uOhm_cm": {"r²SCAN": 92.4, "PBEsol": 81.7, "LAK": 109, "PBEsol+SOC": 91.1}, "copper_calculated_likewise": {"boundary": "Σ5 (210)[001] symmetric tilt boundary", "specific_resistance_fOhm_m2": {"r²SCAN": 0.142, "PBEsol": 0.14, "LAK": 0.146}, "this_boundary's_over_that": {"r²SCAN": 65, "PBEsol": 58, "LAK": 75}}, "the_boundary": {"about": "In r²SCAN, for the clean boundary in the periodic bicrystal. A bond joins unlike atoms within 2.75 Å. An atom is disturbed if its neighbours lie, as a root mean square, over a tenth of the shortest bond from their places in either grain.", "lattice_constants_A": [2.913, 2.913, 2.836], "energy_J_m2": 3.554, "excess_volume_A3_per_A2": 0.13, "repeat's_area_A2": 28.8, "the_boundary's_plane_is": "no mirror or glide plane", "disturbed_atoms_per_nm2": 41.7, "net_bonds_missing_per_nm2": 10.4, "shortest_distances_A": {"bicrystal": {"C–C": 1.49, "C–W": 2.07, "W–W": 2.56}, "bulk": {"C–C": 2.84, "C–W": 2.2, "W–W": 2.84}}}, "its_electrons": {"method": "r²SCAN", "percent_reflected_at_0.15_eV_below_the_Fermi_level_at_it_and_0.15_eV_above": [74, 71, 71], "least_and_most_Bader_charge_e": {"between_the_crystals": {"C": [-1.51, -1.0], "W": [1.06, 1.53]}, "in_the_lower_crystal": {"C": -1.49, "W": 1.49}}}, "structure": {"repeat_in_the_plane_A": [[2.9127, 0.0, 0.0], [0.0, 9.8905, 0.0]], "lower_crystal": {"fills_the_heights_below_A": 3.625, "vectors_A": [[-2.9127, 0.0, 0.0], [0.0, -9.8905, 0.0], [1.4563, 3.7257, 0.7232]], "atoms_A": [["W", 2.184, 5.941, 6.156], ["C", 0.728, 5.151, 7.603]]}, "atoms_between_A": [["C", 2.184, 6.304, 3.988], ["W", 0.728, 4.655, 3.987], ["C", 0.728, 0.138, 4.708], ["W", 2.184, 8.379, 4.71], ["C", 2.184, 3.866, 5.434], ["W", 0.728, 2.215, 5.431], ["C", 0.728, 7.586, 6.16], ["W", 2.184, 5.945, 6.161], ["C", 2.184, 1.42, 6.872], ["W", 0.728, 9.659, 6.871], ["W", 2.184, 3.503, 7.598], ["C", 0.728, 5.159, 7.612], ["C", 2.184, 8.867, 8.345], ["W", 0.728, 7.246, 8.34], ["W", 2.184, 1.036, 9.02], ["C", 0.728, 2.706, 9.029], ["W", 0.728, 4.792, 9.761], ["C", 2.184, 6.489, 9.781], ["C", 0.728, 0.235, 10.427], ["W", 2.184, 8.564, 10.562], ["C", 2.184, 3.97, 11.159], ["W", 0.728, 2.23, 11.159], ["W", 2.184, 6.12, 11.848], ["C", 0.728, 7.746, 12.179], ["C", 2.184, 2.364, 12.847], ["W", 0.728, 4.042, 12.964], ["C", 0.728, 8.715, 13.305], ["W", 2.184, 0.39, 13.475], ["W", 0.728, 6.533, 14.265], ["C", 2.184, 4.901, 14.313], ["C", 0.728, 1.111, 14.947], ["W", 2.184, 2.785, 15.013], ["W", 0.728, 8.961, 15.636], ["C", 2.184, 7.327, 15.673], ["W", 2.184, 5.244, 16.44], ["C", 0.728, 3.579, 16.44], ["C", 2.184, 9.738, 17.111], ["W", 0.728, 1.494, 17.139], ["W", 2.184, 7.684, 17.852], ["C", 0.728, 6.034, 17.868], ["C", 2.184, 2.29, 18.586], ["W", 0.728, 3.945, 18.595], ["C", 0.728, 8.463, 19.301], ["W", 2.184, 0.221, 19.304], ["C", 2.184, 4.738, 20.035], ["W", 0.728, 6.39, 20.032], ["C", 0.728, 1.008, 20.753], ["W", 2.184, 2.659, 20.757], ["C", 2.184, 7.177, 21.478], ["W", 0.728, 8.826, 21.478]], "upper_crystal": {"fills_the_heights_above_A": 21.839, "vectors_A": [[2.9127, 0.0, 0.0], [0.0, 9.8905, 0.0], [-1.4563, -3.7257, 0.7232]], "atoms_A": [["W", 0.728, 3.949, 18.585], ["C", 2.184, 4.74, 20.031]]}}, "run_times": ["r²SCAN relaxation between two leads, in our DFT code (90 atoms): 92 s on 32 vCPUs (AMD EPYC 9755).", "r²SCAN transmission in our DFT code (190 atoms): 1,749 s on 32 vCPUs (AMD EPYC 9755).", "PBEsol transmission in our DFT code (190 atoms): 2,567 s on 32 vCPUs (Intel Xeon).", "LAK transmission in our DFT code (190 atoms): 2,105 s on 32 vCPUs (AMD EPYC 9755).", "PBEsol+SOC transmission in our DFT code (190 atoms): 463 s on one H100."]}